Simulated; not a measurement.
{"formula": "SrAg2SiS4", "space_group": "I222", "property": "point defect", "of": {"defect": "F on S's site"}, "method": {"name": "HSE06 supercell at one k-point, with the atoms held where r²SCAN left them after a search in PBEsol, and corrected for its size", "program": "VASP 6.6.1, with our DFT code for the band gap and the permittivities, and pydefect 0.10.1 for the correction"}, "notes": ["Charges from +1 to −1 were calculated, in a supercell of 48 atoms whose images lie 10.2 Å apart. There, at one mean-value k-point, away from Γ, VASP relaxed 13 defect structures with PBEsol, and then, with r²SCAN, the best at each charge that the defect held. A relaxation stops, often at its first step in the second functional, once it is predicted to gain under 4 meV more in the first or 8 meV in the second, and that gain is counted. One that runs out of steps may have up to 50 meV left. The size correction (after Kumagai and Oba) uses a static permittivity of 10.4 to 14.7 by axis.", "The remaining notes are on the crystal's structure and ground state.", "r²SCAN puts Cu's and Ag's filled d levels too high, so such a compound's gap is typically 0.6 to 1.1 eV too narrow, and can close."], "caution": "Some of these results are doubtful; see the notes after them.", "structure": {"cell": {"a": 6.747, "b": 6.841, "c": 7.626}, "sites": [["Ag", "4i", 0, 0, 0.2966], ["Sr", "2b", 0.5, 0, 0], ["Si", "2d", 0, 0.5, 0], ["S", "8k", 0.1827, 0.3164, 0.8422]], "relaxed_in": "r²SCAN", "starting_structure": "a calculated one, made by putting other elements into a structure from the Materials Project or the Crystallography Open Database and relaxing it with the learned potential PET-OMat"}, "values": {"host_band_gap_eV": 1.71, "stable_charges": [1, -1], "transition_levels": [{"charges": "+1/-1", "above_valence_band_eV": 1.19, "below_conduction_band_eV": 0.51}]}, "ground_state": {"method": "r²SCAN", "program": "our DFT code", "energy_above_hull_meV_per_atom": 0, "magnetic_order": "none"}, "notes_on_the_results": {"notes": ["VASP then ran HSE06 on three of the defect's structures and on the perfect cell, with the atoms held. Those are the states that were stable in r²SCAN or might become so, and the hybrid hasn't tested any other charge. The valence-band top is the perfect cell's highest level, moved by r²SCAN's step from its k-point to the true top, and the gap of 1.7 eV is HSE06's by our DFT code.", "As the Fermi level rises through the gap, the defect's charge goes from +1 to −1. (+1/−1) lies 1.19 eV above the valence-band top and 0.51 eV below the conduction-band bottom. It takes more than one electron at once (negative U), and there the charge 0 lies 0.33 eV higher.", "Counting from the valence-band top, the study from r²SCAN's energies, in the same gap, has (+1/−1) at 1.02 eV.", "At a charge of +1, it has 1 Si at 1.66 Å, where S had 1 Si at 2.13 Å and 2 Ag at 2.51 to 2.71 Å (of which 2 Ag are now 3.21 to 3.25 Å away), and lies 0.8 Å off the site, and one Ag atom has moved 0.9 Å off its site. At a charge of −1, it has 1 Sr at 2.27 Å and 3 Ag at 2.34 to 2.72 Å, where S had 1 Si at 2.13 Å and 2 Ag at 2.51 to 2.71 Å (of which 1 Si is now 3.22 Å away), and lies 2.1 Å off the site, and one Ag atom has moved 1.6 Å towards the defect's site.", "At a charge of −1 it has moved so far that it is really an interstitial beside a vacancy. Only the nearest neighbours are listed, so longer bonds may be left out."], "on_the_method": {"known_error": "Twenty donors' levels were 0.13 eV from measured ones on average, but the eight deeper than 0.1 eV were 0.3 off and the worst 1.2."}}, "run_times": {"this_property": ["Our DFT code, r²SCAN single point (8 atoms, 4×4×4 k-mesh): 5 s on 4 vCPUs (AMD EPYC).", "Our DFT code, HSE06 single point (8 atoms, 96 k-points): 4.3 min on 16 vCPUs (AMD EPYC).", "Our DFT code, r²SCAN single point with band energies (8 atoms, 108 k-points, bands at 4 k-points): 11 s on 4 vCPUs (AMD EPYC).", "Our DFT code, r²SCAN DFPT Γ-point phonons, permittivity and Born charges with their ground state (8 atoms, 96 k-points, further k-points of its own for the field's response): 96 s on 4 vCPUs (Intel Xeon Platinum 8488C).", "pydefect, finite-size charge corrections, 13 runs: 2 to 3 s each on 4 vCPUs (AMD EPYC), summing to 32 s.", "Its runs, timed or not, include those on the perfect crystal, and the semilocal search for the defect's structures."]}}